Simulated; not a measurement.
{"formula": "HfNbV4", "space_group": "F-43m", "property": "Bader charges", "method": {"name": "r²SCAN, with Bader's analysis of the density", "program": "our DFT code", "known_error": "In our tests on over 100 crystals, our DFT code's and VASP's mean charges of an element differed by 0.01 e in the median, and by about 0.3 e at most, in perchlorates, where our DFT code's match a calculation with all the electrons."}, "notes": ["A Bader charge is not an oxidation state: in a salt it's usually smaller, and in an alloy it also counts how the atoms share the space.", "Our own script averages the atoms' charges, and gives any maximum of the density on a bond between two like atoms of a non-metal or metalloid to those atoms.", "Electrons between the atoms, as in an electride, count as an atom's unless the density has a maximum there.", "The values leave out spin–orbit coupling."], "caution": "The crystal's structure or ground state is in some doubt; see the notes after the results.", "structure": {"cell": {"a": 7.208}, "sites": [["Hf", "4a", 0, 0, 0], ["Nb", "4c", 0.25, 0.25, 0.25], ["V", "16e", 0.6252, 0.6252, 0.6252]], "relaxed_in": "r²SCAN", "starting_structure": "a calculated one from the Alexandria database"}, "values": {"mean_charges_e": {"Hf": 1.06, "Nb": 0.16, "V": -0.3}, "mean_basin_volumes_Å3": {"Hf": 15.5, "Nb": 18.6, "V": 14.9}}, "ground_state": {"method": "r²SCAN", "program": "our DFT code", "energy_above_hull_meV_per_atom": 30, "magnetic_order": "ferromagnetic", "kind_of_order_is_decided_in_this_method": false}, "notes_on_the_results": {"notes": ["The remaining notes are on the crystal's structure and ground state.", "The magnetic order is undecided, since the lowest states are too close to rank with confidence. DFT often gives a metal weak moments that the real one lacks, so this one's may not be real."]}, "run_times": {"this_property": ["Our DFT code, r²SCAN single point with Bader charges (6 atoms, 1,024 k-points, spin-polarised): 42 s on 4 vCPUs (AMD EPYC)."]}}